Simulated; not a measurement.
{"formula": "Eu3Ni4Ga4", "space_group": "I-43m", "property": "magnetic ground state among collinear orders", "method": {"name": "r²SCAN", "program": "dft", "known_error": "On compounds whose moments are Eu's in our tests, it told rightly whether a magnet has a net moment or is an antiferromagnet in 40 of 65, gave a net moment to 25 of the 51 antiferromagnets, and gave moments to all 6 that have no magnetic order. Its competing phases and elements may have used one too. Put on one zero, their energies agreed within 0.13 meV per atom in nine of ten, but about one magnetic run in fifty ended in another state."}, "notes": ["The moments are spins alone, and a site's is that within a sphere whose radius is about 0.4 of its atom's shortest bond.", "r²SCAN puts Eu's filled 4f levels too high, which narrows the gap of a compound of divalent Eu or closes it, and its volume can be 5% too small.", "r²SCAN can choose the wrong magnetic order in a metal."], "caution": "Some of these results are doubtful; see the notes after them.", "values": {"magnetic_order": "antiferromagnetic", "kind_of_order_is_decided_in_this_method": false, "net_moment_μB_per_formula_unit": 0.0, "site_moments_μB": {"Eu": [6.77, -6.77]}, "list_of_orders": [{"order": "the ground state's order (spins opposed in 1/3 of the Eu–Eu pairs at 3.71 Å)", "energy_meV_per_magnetic_atom": -0.2}, {"order": "parallel spins", "energy_meV_per_magnetic_atom": 0}, {"order": "spins opposed in 2/3 of the Eu–Eu pairs at 3.71 Å", "energy_meV_per_magnetic_atom": 3.2}, {"order": "spins opposed in all of the Eu–Eu pairs at 3.71 Å", "energy_meV_per_magnetic_atom": 11.6}]}, "structure": {"cell": {"a": 7.412}, "sites": [["Eu", "6b", 0, 0.5, 0.5], ["Ni", "8c", 0.121, 0.121, 0.121], ["Ga", "8c", 0.3038, 0.3038, 0.3038]], "relaxed_in": "r²SCAN", "starting_structure": "a measured one from the Crystallography Open Database"}, "ground_state": {"method": "r²SCAN", "program": "dft", "energy_above_hull_meV_per_atom": 0}, "notes_on_the_results": {"notes": ["By their coarse meshes of k-points, the list's energies can be several meV off.", "The magnetic order is undecided, since the lowest states are too close to rank with confidence. One of them has a net moment of 20.8 μB per formula unit, and the values are for another. Spins are opposed in 1/3 of the Eu–Eu pairs at 3.71 Å and in 2/3 at 5.24 Å. The spins form alternating (100) layers, 3.7 Å apart.", "This is the lowest state found from four collinear starts. The list's distances and energies, per Eu, are from rougher runs with fewer k-points, on the structure relaxed from parallel spins. With the full k-points, and relaxed only where that promised a gain, this state lies 2.6 meV per Eu below parallel spins. Relaxing this order promised next to no gain, so its structure is the one to which the parallel start relaxed.", "By our own fit to the orders' energies, the couplings compete. So a non-collinear order, which this search leaves out, may be lower."]}}